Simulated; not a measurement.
{"series": "Core levels after adsorption of SiH2(NHtBu)2 on bare silicides and aluminides", "what_changes": "the compound", "about": "These values are gathered from the members' own records, and the series may have further members that aren't given here. A pair of members is compared in the methods that have both. The methods disagree on it if two put it in opposite orders, each by more than any stated margin, and it's otherwise too close to tell if one is within that margin. Signs are counted likewise. A percentage is null where the mean size is within the margin. Agreement between methods doesn't show that they're right.", "quantities": [{"quantity": "Si 2p3/2 binding energy from the Fermi level, in eV", "methods_and_checks": ["Plane-wave PAW DFT in VASP 6.6.1, as the difference of total energies with and without a core hole, corrected on a surface for the hole's periodic images. Each functional takes the same structure, which r²SCAN+rVV10 in our DFT code relaxed, mostly from a learned potential's proposal. Each element's binding energies are tied to one measured line, so the functionals' agreement on their size shows little, and it's their changes between members that test them. The runs have a frozen core, and on our test molecules r²SCAN's 2p shifts of Al, Si, P and S were on average 6 to 7% larger than all-electron PySCF's, by up to 0.6 eV, and some metals' were off by as large a share or more. A small shift whose initial- and final-state parts nearly cancel can be off by a larger one. A member with unlike atoms of an element gives the sort that its note names. Unless the quantity names an element, that atom can be of another element from one member to the next, as the one that binds comes first. Outside metals each face has its own zero, its vacuum level, so a change of binding energy between faces includes that of their potentials, and spectra wouldn't show it as it stands. Members can differ in their site and coverage, and their own records have the known errors."], "members": [{"member": "bare C54-TiSi₂(001)", "note": "2p3/2 of Si in SiH2(NHtBu)2, bonded to 2 H and 2 N, and to Si and 2 Ti of the surface; its sort is unchecked against measurements", "r²SCAN": 101.3, "RPBE": 101.25, "PBEsol": 101.24}, {"member": "bare CoSi₂(111), ending in a Si–Co–Si trilayer", "note": "2p3/2 of Si in SiH2(NHtBu)2, bonded to 2 H and 2 N; its sort is unchecked against measurements", "r²SCAN": 101.05, "RPBE": 101.06, "PBEsol": 101.01}, {"member": "bare NiSi(010), in the setting Pnma, whose b is the shortest axis", "note": "2p3/2 of Si in SiH2(NHtBu)2, bonded to 2 H and 2 N, and to 2 Ni of the surface; its sort is unchecked against measurements", "r²SCAN": 101.22, "RPBE": 101.18, "PBEsol": 101.16}], "agreement": {"margin": 0.1, "all methods": {"on_each_member's_sign": {"agree": 3, "disagree": 0}, "on_each_pair's_order": {"agree": 2, "disagree": 0, "too_close_to_tell": 1}}, "RPBE against r²SCAN": {"on_each_member's_sign": {"agree": 3, "disagree": 0}, "on_each_pair's_order": {"agree": 2, "disagree": 0, "too_close_to_tell": 1}, "mean_difference": -0.0267, "mean_absolute_difference_as_percent_of_the_mean_size": 0.0, "mean_absolute_difference_in_changes_between_members_as_percent_of_their_mean_size": 24.0}, "PBEsol against r²SCAN": {"on_each_member's_sign": {"agree": 3, "disagree": 0}, "on_each_pair's_order": {"agree": 2, "disagree": 0, "too_close_to_tell": 1}, "mean_difference": -0.0533, "mean_absolute_difference_as_percent_of_the_mean_size": 0.1, "mean_absolute_difference_in_changes_between_members_as_percent_of_their_mean_size": 8.0}}}, {"quantity": "shift from free SiH2(NHtBu)2's Si bonded to 2 H and 2 N, in eV", "methods_and_checks": ["Plane-wave PAW DFT in VASP 6.6.1, as the difference of total energies with and without a core hole, corrected on a surface for the hole's periodic images. Each functional takes the same structure, which r²SCAN+rVV10 in our DFT code relaxed, mostly from a learned potential's proposal. Each element's binding energies are tied to one measured line, so the functionals' agreement on their size shows little, and it's their changes between members that test them. The runs have a frozen core, and on our test molecules r²SCAN's 2p shifts of Al, Si, P and S were on average 6 to 7% larger than all-electron PySCF's, by up to 0.6 eV, and some metals' were off by as large a share or more. A small shift whose initial- and final-state parts nearly cancel can be off by a larger one. A member with unlike atoms of an element gives the sort that its note names. Unless the quantity names an element, that atom can be of another element from one member to the next, as the one that binds comes first. Outside metals each face has its own zero, its vacuum level, so a change of binding energy between faces includes that of their potentials, and spectra wouldn't show it as it stands. Members can differ in their site and coverage, and their own records have the known errors."], "members": [{"member": "bare C54-TiSi₂(001)", "note": "2p3/2 of Si in SiH2(NHtBu)2, bonded to 2 H and 2 N, and to Si and 2 Ti of the surface; counted from free SiH2(NHtBu)2's Si bonded to 2 H and 2 N; its sort is unchecked against measurements", "r²SCAN": -1.21, "RPBE": -1.26, "PBEsol": -1.13}, {"member": "bare CoSi₂(111), ending in a Si–Co–Si trilayer", "note": "2p3/2 of Si in SiH2(NHtBu)2, bonded to 2 H and 2 N; counted from free SiH2(NHtBu)2's Si bonded to 2 H and 2 N; its sort is unchecked against measurements", "r²SCAN": 0.07, "RPBE": -0.05, "PBEsol": 0.0}, {"member": "bare NiSi(010), in the setting Pnma, whose b is the shortest axis", "note": "2p3/2 of Si in SiH2(NHtBu)2, bonded to 2 H and 2 N, and to 2 Ni of the surface; counted from free SiH2(NHtBu)2's Si bonded to 2 H and 2 N; its sort is unchecked against measurements", "r²SCAN": -0.33, "RPBE": -0.45, "PBEsol": -0.32}], "agreement": {"margin": 0.1, "all methods": {"on_each_member's_sign": {"agree": 2, "disagree": 0, "too_close_to_tell": 1}, "on_each_pair's_order": {"agree": 3, "disagree": 0}}, "RPBE against r²SCAN": {"on_each_member's_sign": {"agree": 2, "disagree": 0, "too_close_to_tell": 1}, "on_each_pair's_order": {"agree": 3, "disagree": 0}, "mean_difference": -0.0967, "mean_absolute_difference_as_percent_of_the_mean_size": 18.0, "mean_absolute_difference_in_changes_between_members_as_percent_of_their_mean_size": 5.5}, "PBEsol against r²SCAN": {"on_each_member's_sign": {"agree": 2, "disagree": 0, "too_close_to_tell": 1}, "on_each_pair's_order": {"agree": 3, "disagree": 0}, "mean_difference": 0.00667, "mean_absolute_difference_as_percent_of_the_mean_size": 9.9, "mean_absolute_difference_in_changes_between_members_as_percent_of_their_mean_size": 11.7}}}, {"quantity": "N 1s binding energy from the Fermi level, in eV", "methods_and_checks": ["Plane-wave PAW DFT in VASP 6.6.1, as the difference of total energies with and without a core hole, corrected on a surface for the hole's periodic images. Each functional takes the same structure, which r²SCAN+rVV10 in our DFT code relaxed, mostly from a learned potential's proposal. Each element's binding energies are tied to one measured line, so the functionals' agreement on their size shows little, and it's their changes between members that test them. The runs have a frozen core, and on our test molecules r²SCAN's 2p shifts of Al, Si, P and S were on average 6 to 7% larger than all-electron PySCF's, by up to 0.6 eV, and some metals' were off by as large a share or more. A small shift whose initial- and final-state parts nearly cancel can be off by a larger one. A member with unlike atoms of an element gives the sort that its note names. Unless the quantity names an element, that atom can be of another element from one member to the next, as the one that binds comes first. Outside metals each face has its own zero, its vacuum level, so a change of binding energy between faces includes that of their potentials, and spectra wouldn't show it as it stands. Members can differ in their site and coverage, and their own records have the known errors."], "members": [{"member": "bare C54-TiSi₂(001)", "note": "1s of N in SiH2(NHtBu)2, bonded to H, C and Si, and to Si of the surface; its sort is unchecked against measurements", "r²SCAN": 399.14, "RPBE": 399.12, "PBEsol": 399.21}, {"member": "bare CoSi₂(111), ending in a Si–Co–Si trilayer", "note": "1s of N in SiH2(NHtBu)2, bonded to H, C and Si, and to Si of the surface; its sort is unchecked against measurements", "r²SCAN": 399.14, "RPBE": 399.15, "PBEsol": 399.23}, {"member": "bare NiSi(010), in the setting Pnma, whose b is the shortest axis", "note": "1s of N in SiH2(NHtBu)2, bonded to H, C and Si, and to Si of the surface; its sort is unchecked against measurements", "r²SCAN": 399.43, "RPBE": 399.41, "PBEsol": 399.48}], "agreement": {"margin": 0.1, "all methods": {"on_each_member's_sign": {"agree": 3, "disagree": 0}, "on_each_pair's_order": {"agree": 2, "disagree": 0, "too_close_to_tell": 1}}, "RPBE against r²SCAN": {"on_each_member's_sign": {"agree": 3, "disagree": 0}, "on_each_pair's_order": {"agree": 2, "disagree": 0, "too_close_to_tell": 1}, "mean_difference": -0.01, "mean_absolute_difference_as_percent_of_the_mean_size": 0.0, "mean_absolute_difference_in_changes_between_members_as_percent_of_their_mean_size": 10.3}, "PBEsol against r²SCAN": {"on_each_member's_sign": {"agree": 3, "disagree": 0}, "on_each_pair's_order": {"agree": 2, "disagree": 0, "too_close_to_tell": 1}, "mean_difference": 0.07, "mean_absolute_difference_as_percent_of_the_mean_size": 0.0, "mean_absolute_difference_in_changes_between_members_as_percent_of_their_mean_size": 13.8}}}, {"quantity": "shift from free SiH2(NHtBu)2's N bonded to H, C and Si, in eV", "methods_and_checks": ["Plane-wave PAW DFT in VASP 6.6.1, as the difference of total energies with and without a core hole, corrected on a surface for the hole's periodic images. Each functional takes the same structure, which r²SCAN+rVV10 in our DFT code relaxed, mostly from a learned potential's proposal. Each element's binding energies are tied to one measured line, so the functionals' agreement on their size shows little, and it's their changes between members that test them. The runs have a frozen core, and on our test molecules r²SCAN's 2p shifts of Al, Si, P and S were on average 6 to 7% larger than all-electron PySCF's, by up to 0.6 eV, and some metals' were off by as large a share or more. A small shift whose initial- and final-state parts nearly cancel can be off by a larger one. A member with unlike atoms of an element gives the sort that its note names. Unless the quantity names an element, that atom can be of another element from one member to the next, as the one that binds comes first. Outside metals each face has its own zero, its vacuum level, so a change of binding energy between faces includes that of their potentials, and spectra wouldn't show it as it stands. Members can differ in their site and coverage, and their own records have the known errors."], "members": [{"member": "bare C54-TiSi₂(001)", "note": "1s of N in SiH2(NHtBu)2, bonded to H, C and Si, and to Si of the surface; counted from free SiH2(NHtBu)2's N bonded to H, C and Si; its sort is unchecked against measurements", "r²SCAN": -0.67, "RPBE": -0.73, "PBEsol": -0.63}, {"member": "bare CoSi₂(111), ending in a Si–Co–Si trilayer", "note": "1s of N in SiH2(NHtBu)2, bonded to H, C and Si, and to Si of the surface; counted from free SiH2(NHtBu)2's N bonded to H, C and Si; its sort is unchecked against measurements", "r²SCAN": 0.88, "RPBE": 0.74, "PBEsol": 0.78}, {"member": "bare NiSi(010), in the setting Pnma, whose b is the shortest axis", "note": "1s of N in SiH2(NHtBu)2, bonded to H, C and Si, and to Si of the surface; counted from free SiH2(NHtBu)2's N bonded to H, C and Si; its sort is unchecked against measurements", "r²SCAN": 0.58, "RPBE": 0.44, "PBEsol": 0.53}], "agreement": {"margin": 0.1, "all methods": {"on_each_member's_sign": {"agree": 3, "disagree": 0}, "on_each_pair's_order": {"agree": 3, "disagree": 0}}, "RPBE against r²SCAN": {"on_each_member's_sign": {"agree": 3, "disagree": 0}, "on_each_pair's_order": {"agree": 3, "disagree": 0}, "mean_difference": -0.113, "mean_absolute_difference_as_percent_of_the_mean_size": 16.0, "mean_absolute_difference_in_changes_between_members_as_percent_of_their_mean_size": 5.2}, "PBEsol against r²SCAN": {"on_each_member's_sign": {"agree": 3, "disagree": 0}, "on_each_pair's_order": {"agree": 3, "disagree": 0}, "mean_difference": -0.0367, "mean_absolute_difference_as_percent_of_the_mean_size": 8.9, "mean_absolute_difference_in_changes_between_members_as_percent_of_their_mean_size": 9.0}}}, {"quantity": "C 1s binding energy from the Fermi level, in eV", "methods_and_checks": ["Plane-wave PAW DFT in VASP 6.6.1, as the difference of total energies with and without a core hole, corrected on a surface for the hole's periodic images. Each functional takes the same structure, which r²SCAN+rVV10 in our DFT code relaxed, mostly from a learned potential's proposal. Each element's binding energies are tied to one measured line, so the functionals' agreement on their size shows little, and it's their changes between members that test them. The runs have a frozen core, and on our test molecules r²SCAN's 2p shifts of Al, Si, P and S were on average 6 to 7% larger than all-electron PySCF's, by up to 0.6 eV, and some metals' were off by as large a share or more. A small shift whose initial- and final-state parts nearly cancel can be off by a larger one. A member with unlike atoms of an element gives the sort that its note names. Unless the quantity names an element, that atom can be of another element from one member to the next, as the one that binds comes first. Outside metals each face has its own zero, its vacuum level, so a change of binding energy between faces includes that of their potentials, and spectra wouldn't show it as it stands. Members can differ in their site and coverage, and their own records have the known errors."], "members": [{"member": "bare C54-TiSi₂(001)", "note": "1s of C in SiH2(NHtBu)2, bonded to N and 3 C; its own record has a doubt; its sort is unchecked against measurements. With a hole in every cell the work function is under 2 eV, so the species probably draws too many electrons.", "r²SCAN": 286.89, "RPBE": 286.85, "PBEsol": 286.91}, {"member": "bare CoSi₂(111), ending in a Si–Co–Si trilayer", "note": "1s of C in SiH2(NHtBu)2, bonded to N and 3 C; the mean of 1 at 286.25 and 1 at 286.26 in r²SCAN; its own record has a doubt; its sort is unchecked against measurements. With a hole in every cell the work function is under 2 eV, so the species probably draws too many electrons.", "r²SCAN": 286.25, "RPBE": 286.29, "PBEsol": 286.36}, {"member": "bare NiSi(010), in the setting Pnma, whose b is the shortest axis", "note": "1s of C in SiH2(NHtBu)2, bonded to N and 3 C; the mean of 1 at 286.49 and 1 at 286.66 in r²SCAN; its sort is unchecked against measurements", "r²SCAN": 286.58, "RPBE": 286.57, "PBEsol": 286.62}], "agreement": {"margin": 0.1, "all methods": {"on_each_member's_sign": {"agree": 3, "disagree": 0}, "on_each_pair's_order": {"agree": 3, "disagree": 0}}, "RPBE against r²SCAN": {"on_each_member's_sign": {"agree": 3, "disagree": 0}, "on_each_pair's_order": {"agree": 3, "disagree": 0}, "mean_difference": -0.00333, "mean_absolute_difference_as_percent_of_the_mean_size": 0.0, "mean_absolute_difference_in_changes_between_members_as_percent_of_their_mean_size": 12.5}, "PBEsol against r²SCAN": {"on_each_member's_sign": {"agree": 3, "disagree": 0}, "on_each_pair's_order": {"agree": 3, "disagree": 0}, "mean_difference": 0.0567, "mean_absolute_difference_as_percent_of_the_mean_size": 0.0, "mean_absolute_difference_in_changes_between_members_as_percent_of_their_mean_size": 14.1}}}, {"quantity": "shift from free SiH2(NHtBu)2's C bonded to N and 3 C, in eV", "methods_and_checks": ["Plane-wave PAW DFT in VASP 6.6.1, as the difference of total energies with and without a core hole, corrected on a surface for the hole's periodic images. Each functional takes the same structure, which r²SCAN+rVV10 in our DFT code relaxed, mostly from a learned potential's proposal. Each element's binding energies are tied to one measured line, so the functionals' agreement on their size shows little, and it's their changes between members that test them. The runs have a frozen core, and on our test molecules r²SCAN's 2p shifts of Al, Si, P and S were on average 6 to 7% larger than all-electron PySCF's, by up to 0.6 eV, and some metals' were off by as large a share or more. A small shift whose initial- and final-state parts nearly cancel can be off by a larger one. A member with unlike atoms of an element gives the sort that its note names. Unless the quantity names an element, that atom can be of another element from one member to the next, as the one that binds comes first. Outside metals each face has its own zero, its vacuum level, so a change of binding energy between faces includes that of their potentials, and spectra wouldn't show it as it stands. Members can differ in their site and coverage, and their own records have the known errors."], "members": [{"member": "bare C54-TiSi₂(001)", "note": "1s of C in SiH2(NHtBu)2, bonded to N and 3 C; counted from free SiH2(NHtBu)2's C bonded to N and 3 C; its own record has a doubt; its sort is unchecked against measurements. With a hole in every cell the work function is under 2 eV, so the species probably draws too many electrons.", "r²SCAN": -0.76, "RPBE": -0.83, "PBEsol": -0.75}, {"member": "bare CoSi₂(111), ending in a Si–Co–Si trilayer", "note": "1s of C in SiH2(NHtBu)2, bonded to N and 3 C; the mean of 1 at 0.12 and 1 at 0.17 in r²SCAN; counted from free SiH2(NHtBu)2's C bonded to N and 3 C; its own record has a doubt; its sort is unchecked against measurements. With a hole in every cell the work function is under 2 eV, so the species probably draws too many electrons.", "r²SCAN": 0.14, "RPBE": 0.02, "PBEsol": 0.05}, {"member": "bare NiSi(010), in the setting Pnma, whose b is the shortest axis", "note": "1s of C in SiH2(NHtBu)2, bonded to N and 3 C; the mean of 1 at -0.17 and 1 at -0.05 in r²SCAN; counted from free SiH2(NHtBu)2's C bonded to N and 3 C; its sort is unchecked against measurements", "r²SCAN": -0.11, "RPBE": -0.22, "PBEsol": -0.16}], "agreement": {"margin": 0.1, "all methods": {"on_each_member's_sign": {"agree": 2, "disagree": 0, "too_close_to_tell": 1}, "on_each_pair's_order": {"agree": 3, "disagree": 0}}, "RPBE against r²SCAN": {"on_each_member's_sign": {"agree": 2, "disagree": 0, "too_close_to_tell": 1}, "on_each_pair's_order": {"agree": 3, "disagree": 0}, "mean_difference": -0.1, "mean_absolute_difference_as_percent_of_the_mean_size": 29.7, "mean_absolute_difference_in_changes_between_members_as_percent_of_their_mean_size": 5.6}, "PBEsol against r²SCAN": {"on_each_member's_sign": {"agree": 2, "disagree": 0, "too_close_to_tell": 1}, "on_each_pair's_order": {"agree": 3, "disagree": 0}, "mean_difference": -0.0433, "mean_absolute_difference_as_percent_of_the_mean_size": 14.9, "mean_absolute_difference_in_changes_between_members_as_percent_of_their_mean_size": 11.1}}}, {"quantity": "shift from free SiH2(NHtBu)2's C bonded to 3 H and C, in eV", "methods_and_checks": ["Plane-wave PAW DFT in VASP 6.6.1, as the difference of total energies with and without a core hole, corrected on a surface for the hole's periodic images. Each functional takes the same structure, which r²SCAN+rVV10 in our DFT code relaxed, mostly from a learned potential's proposal. Each element's binding energies are tied to one measured line, so the functionals' agreement on their size shows little, and it's their changes between members that test them. The runs have a frozen core, and on our test molecules r²SCAN's 2p shifts of Al, Si, P and S were on average 6 to 7% larger than all-electron PySCF's, by up to 0.6 eV, and some metals' were off by as large a share or more. A small shift whose initial- and final-state parts nearly cancel can be off by a larger one. A member with unlike atoms of an element gives the sort that its note names. Unless the quantity names an element, that atom can be of another element from one member to the next, as the one that binds comes first. Outside metals each face has its own zero, its vacuum level, so a change of binding energy between faces includes that of their potentials, and spectra wouldn't show it as it stands. Members can differ in their site and coverage, and their own records have the known errors."], "members": [{"member": "bare C54-TiSi₂(001)", "note": "1s of C in SiH2(NHtBu)2, bonded to 3 H and C; counted from free SiH2(NHtBu)2's C bonded to 3 H and C; its own record has a doubt; its sort is unchecked against measurements. With a hole in every cell the work function is under 2 eV, so the species probably draws too many electrons.", "r²SCAN": -0.95, "RPBE": -1.02, "PBEsol": -0.96}, {"member": "bare CoSi₂(111), ending in a Si–Co–Si trilayer", "note": "1s of C in SiH2(NHtBu)2, bonded to 3 H and C; counted from free SiH2(NHtBu)2's C bonded to 3 H and C; its sort is unchecked against measurements", "r²SCAN": -0.45, "RPBE": -0.56, "PBEsol": -0.54}, {"member": "bare NiSi(010), in the setting Pnma, whose b is the shortest axis", "note": "1s of C in SiH2(NHtBu)2, bonded to 3 H and C; counted from free SiH2(NHtBu)2's C bonded to 3 H and C; its own record has a doubt; its sort is unchecked against measurements. With a hole in every cell the work function is under 2 eV, so the species probably draws too many electrons.", "r²SCAN": 0.09, "RPBE": 0.02, "PBEsol": 0.1}], "agreement": {"margin": 0.1, "all methods": {"on_each_member's_sign": {"agree": 2, "disagree": 0, "too_close_to_tell": 1}, "on_each_pair's_order": {"agree": 3, "disagree": 0}}, "RPBE against r²SCAN": {"on_each_member's_sign": {"agree": 2, "disagree": 0, "too_close_to_tell": 1}, "on_each_pair's_order": {"agree": 3, "disagree": 0}, "mean_difference": -0.0833, "mean_absolute_difference_as_percent_of_the_mean_size": 16.8, "mean_absolute_difference_in_changes_between_members_as_percent_of_their_mean_size": 3.8}, "PBEsol against r²SCAN": {"on_each_member's_sign": {"agree": 2, "disagree": 0, "too_close_to_tell": 1}, "on_each_pair's_order": {"agree": 3, "disagree": 0}, "mean_difference": -0.03, "mean_absolute_difference_as_percent_of_the_mean_size": 7.4, "mean_absolute_difference_in_changes_between_members_as_percent_of_their_mean_size": 9.6}}}, {"quantity": "shift from the substrate's own line, of a surface atom that the species has changed, in eV", "methods_and_checks": ["Plane-wave PAW DFT in VASP 6.6.1, as the difference of total energies with and without a core hole, corrected on a surface for the hole's periodic images. Each functional takes the same structure, which r²SCAN+rVV10 in our DFT code relaxed, mostly from a learned potential's proposal. Each element's binding energies are tied to one measured line, so the functionals' agreement on their size shows little, and it's their changes between members that test them. The runs have a frozen core, and on our test molecules r²SCAN's 2p shifts of Al, Si, P and S were on average 6 to 7% larger than all-electron PySCF's, by up to 0.6 eV, and some metals' were off by as large a share or more. A small shift whose initial- and final-state parts nearly cancel can be off by a larger one. A member with unlike atoms of an element gives the sort that its note names. Unless the quantity names an element, that atom can be of another element from one member to the next, as the one that binds comes first. Outside metals each face has its own zero, its vacuum level, so a change of binding energy between faces includes that of their potentials, and spectra wouldn't show it as it stands. Members can differ in their site and coverage, and their own records have the known errors."], "members": [{"member": "bare C54-TiSi₂(001)", "note": "2p3/2 of surface Ti bonded to H and 8 Si, and to Si of the species; its sort is unchecked against measurements", "r²SCAN": 0.41, "RPBE": 0.38, "PBEsol": 0.38}, {"member": "bare CoSi₂(111), ending in a Si–Co–Si trilayer", "note": "2p3/2 of surface Si bonded to 3 Co, and to N of the species; its sort is unchecked against measurements", "r²SCAN": -0.02, "RPBE": -0.04, "PBEsol": 0.0}, {"member": "bare NiSi(010), in the setting Pnma, whose b is the shortest axis", "note": "2p3/2 of surface Ni bonded to H and 5 Si, and to Si of the species; its sort is unchecked against measurements", "r²SCAN": -0.28, "RPBE": -0.25, "PBEsol": -0.24}], "agreement": {"margin": 0.1, "all methods": {"on_each_member's_sign": {"agree": 2, "disagree": 0, "too_close_to_tell": 1}, "on_each_pair's_order": {"agree": 3, "disagree": 0}}, "RPBE against r²SCAN": {"on_each_member's_sign": {"agree": 2, "disagree": 0, "too_close_to_tell": 1}, "on_each_pair's_order": {"agree": 3, "disagree": 0}, "mean_difference": -0.00667, "mean_absolute_difference_as_percent_of_the_mean_size": 11.3, "mean_absolute_difference_in_changes_between_members_as_percent_of_their_mean_size": 8.7}, "PBEsol against r²SCAN": {"on_each_member's_sign": {"agree": 2, "disagree": 0, "too_close_to_tell": 1}, "on_each_pair's_order": {"agree": 3, "disagree": 0}, "mean_difference": 0.01, "mean_absolute_difference_as_percent_of_the_mean_size": 12.7, "mean_absolute_difference_in_changes_between_members_as_percent_of_their_mean_size": 10.1}}}]}